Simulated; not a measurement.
{"formula": "YSc2N3", "space_group": "P-3m1", "property": "point defect", "of": {"defect": "Zr on Y's site"}, "method": {"name": "HSE06 supercell at one k-point, with the atoms held where r²SCAN left them after a search in PBEsol, and corrected for its size", "program": "VASP 6.6.1, with our DFT code for the band gap and the permittivities, and pydefect 0.10.1 for the correction"}, "notes": ["Charges from +1 to −1 were calculated, in a supercell of 54 atoms whose images lie 9.8 Å apart. There, at one mean-value k-point, away from Γ, VASP relaxed nine defect structures with PBEsol, and then, with r²SCAN, the best at each charge that the defect held. A relaxation stops, often at its first step in the second functional, once it is predicted to gain under 4 meV more in the first or 8 meV in the second, and that gain is counted. One that runs out of steps may have up to 50 meV left. The size correction (after Kumagai and Oba) uses a static permittivity of 59.", "Only the nearest neighbours are listed, so longer bonds may be left out.", "A shallow level's depth isn't the hybrid's own, since the model takes its mass and permittivity from the study in r²SCAN."], "caution": "Some of these results are doubtful; see the notes after them.", "structure": {"cell": {"a": 3.278, "c": 8.029}, "sites": [["Y", "1a", 0, 0, 0], ["Sc", "2d", "1/3", "2/3", 0.3404], ["N", "1b", 0, 0, 0.5], ["N", "2d", "1/3", "2/3", 0.8198]], "relaxed_in": "r²SCAN", "starting_structure": "a calculated one from the Open Quantum Materials Database"}, "values": {"host_band_gap_eV": 0.91, "stable_charges": [1, 0], "transition_levels": [{"charges": "+1/0", "above_valence_band_eV": 0.91, "below_conduction_band_eV": 0.0, "kind": "shallow donor"}]}, "ground_state": {"method": "r²SCAN", "program": "our DFT code", "energy_above_hull_meV_per_atom": 54, "magnetic_order": "none"}, "notes_on_the_results": {"notes": ["VASP then ran HSE06 on two of the defect's structures and on the perfect cell, with the atoms held. Those are the states that were stable in r²SCAN or might become so, with any other spin that lay lowest in PBEsol but that neither of the two could hold, and the hybrid hasn't tested any other charge. The valence-band top is the perfect cell's highest level, moved by r²SCAN's step from its k-point to the true top, and the gap of 0.9 eV is HSE06's by our DFT code.", "As the Fermi level rises through the gap, the defect's charge goes from +1 to 0. (+1/0) is shallow: no deeper state of its electron was found, and a hydrogen-like model with a calculated band mass of 0.24 free-electron masses binds it by under 0.01 eV. No negative state was found to be stable in the gap.", "Counting from the valence-band top, the study from r²SCAN's energies, in the same gap, has (+1/0) shallow, under 0.01 eV from the conduction-band bottom by a hydrogen-like model.", "At a charge of +1, it has 6 N at 2.27 Å, where Y had 6 N at 2.38 Å.", "In HSE06 some of the charge is in a band at a charge of 0, so that state is left out.", "Where Zr has a partly filled d or f shell, its levels are less sure, since its structures and spins come from semilocal functionals, and a hybrid too can misplace such a shell. At a charge of −1 the extra electrons spread widely from each of the search's usual starting structures that settled in PBEsol, whose conduction band lies too low. So three distorted starting structures were relaxed again at a k-point where that band lies 0.16 eV higher. None gave a settled structure with those electrons localised in the gap. A DX centre isn't ruled out.", "These further numbers aren't settled. A state at a charge of 0 isn't counted, since some of the charge is in a band. If it is counted, then by HSE06's own states, at +1 and 0, (+1/0) lies 1.10 eV inside the conduction band. The energy of so spread an electron depends on the cell. At its one k-point, the perfect crystal's lowest empty level lies 1.41 eV above the conduction-band bottom, and the electron gains up to 0.19 eV by exchange with itself.", "The remaining notes are on the crystal's structure and ground state.", "In r²SCAN, a gap as narrow as this crystal's is often half the real one, or less."], "on_the_method": {"known_error": "Twenty donors' levels were 0.13 eV from measured ones on average, but the eight deeper than 0.1 eV were 0.3 off and the worst 1.2."}}, "run_times": {"this_property": ["Our DFT code, r²SCAN single point (6 atoms, 144 k-points): 7 s on 4 vCPUs (Intel Xeon Platinum 8488C).", "Our DFT code, HSE06 single point with band energies (6 atoms, 243 k-points, bands at 1 k-point): 19 s on 16 vCPUs (AMD EPYC).", "Our DFT code, r²SCAN single point with band energies (6 atoms, 243 k-points, bands at 4 k-points): 4 s on 4 vCPUs (Intel Xeon 6975P-C).", "Our DFT code, r²SCAN DFPT Γ-point phonons, permittivity and Born charges with their ground state (6 atoms, 400 k-points, 1,176-point k-mesh for the density and further k-points of its own for the field's response): 26 s on 16 vCPUs (AMD EPYC).", "pydefect, finite-size charge corrections, 9 runs: 2 to 4 s each on 4 vCPUs, summing to 21 s.", "Its runs, timed or not, include those on the perfect crystal, and the semilocal search for the defect's structures."]}}